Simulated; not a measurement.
{"material": "Mo(110) on VB(111) (CrB structure)", "family": "metal films on borides", "design": {"metal": "Mo(110)", "substrate": "VB(111)"}, "interface": "Mo(110) on VB(111) (CrB structure)", "metal_structure": "bcc", "model": "A clean film on a clean face, at 0 K. It is strained to a common cell with at least six of its atoms to a layer, and never to a smaller one or a multiple of that, even where the two lattices match, so it usually meets the face at many different sites. The work of adhesion is the work to part them, or twice the metal's surface energy if that is less. The contact angle follows from it by the Young–Dupré equation.", "method": "r²SCAN+rVV10 with PAW at 450 eV, in the DFT code. The learned potential PET-MAD searched for the face's reconstruction and the film's placing, and DFT relaxed the lowest that it found, with the ceramic's lower half held and the film's outer layers rigid. There is no dipole correction. Each material's crystal and surface energy, and an insulator's band edges, were calculated once beforehand, and aren't among this design's timed runs.", "check_against_measurements": {"summary": "The work of adhesion was compared with published wetting, mostly read at second hand (Samsonov 1973, Passerone 2006 and 2007, and others). Nearly all is of liquid drops, whose works were divided by 0.78, the median ratio of the liquids' measured tensions to the calculated surface energies. On 18 pairs, changes were 1.21 J/m² off, against 1.36 for predicting none. All 18 were calculated to wet fully, though 13 were measured at over 90°, perhaps on oxidised faces. Each value is then twice the metal's surface energy, whatever the substrate. With one disputed pair, Cu on TiB₂, the method is no better than predicting no change. The height is unchecked. Those pairs are all on TiB₂, ZrB₂ and HfB₂, so the other borides are unchecked, as are films of Sb, Bi and compounds.", "properties": {"work of adhesion": {"bar": "missed, with an error in a change of 1.21 J/m² where at most 0.45 was allowed, and 55% of signs right where 80% were needed", "least_change_taken_as_resolved": "1.3 J/m²"}}}, "work_of_adhesion_J_per_m2": 5.28, "work_to_part_J_per_m2": 5.28, "work_to_part_before_sides_relax_J_per_m2": 5.73, "work_to_part_by_PET_MAD_J_per_m2": 4.65, "given_back_as_sides_relax_J_per_m2": {"film": 0.19, "ceramic": 0.27}, "contact_angle_degrees": 56, "metal_surface_energy_J_per_m2": 3.37, "ceramic_surface_energy_mean_of_both_faces_J_per_m2": 3.82, "first_layer_above_highest_ceramic_atom_angstrom": 1.72, "first_layer_to_nearest_ceramic_atom": {"Mo–B": {"least_angstrom": 2.07, "mean_angstrom": 2.42, "film_atoms": 10, "film_atoms_near_the_least": 6, "near_means_within_angstrom": 0.35}, "Mo–V": {"least_angstrom": 2.4, "mean_angstrom": 2.62, "film_atoms": 10, "film_atoms_near_the_least": 8, "near_means_within_angstrom": 0.35}}, "in_the_top_angstrom_of_a_cell_of_the_bare_face": "2 B and 2 V", "area_angstrom2": 69.9, "film_principal_strains": [0.0444, -0.0418], "angle_as_laid_between_film_shortest_in_plane_bond_and_face_shortest_repeat_degrees": 38.2, "k_mesh": [3, 3, 1], "crystals": ["VB is indexed in Cmcm, with a = 3.025 Å, b = 7.993 Å, c = 2.954 Å, as DFT relaxed it. It started from the Crystallography Open Database's entry 2107291, which PET-MAD relaxed first."], "structure_relaxed_by_PET_MAD": {"cell_angstrom": [[-2.141, -8.181, 0.0], [7.476, -4.091, 0.0], [0.0, 0.0, 28.507]], "elements": ["B", "B", "B", "B", "V", "V", "V", "V", "V", "V", "V", "V", "B", "B", "B", "B", "B", "B", "B", "B", "V", "V", "V", "V", "V", "V", "V", "V", "B", "B", "B", "B", "B", "B", "B", "B", "V", "V", "V", "V", "V", "V", "V", "V", "B", "B", "B", "B", "B", "B", "B", "B", "V", "V", "V", "V", "V", "V", "V", "V", "B", "B", "B", "B", "B", "B", "B", "B", "V", "V", "V", "V", "V", "V", "V", "V", "B", "B", "B", "B", "Mo", "Mo", "Mo", "Mo", "Mo", "Mo", "Mo", "Mo", "Mo", "Mo", "Mo", "Mo", "Mo", "Mo", "Mo", "Mo", "Mo", "Mo", "Mo", "Mo", "Mo", "Mo", "Mo", "Mo", "Mo", "Mo", "Mo", "Mo", "Mo", "Mo", "Mo", "Mo", "Mo", "Mo", "Mo", "Mo", "Mo", "Mo", "Mo", "Mo"], "positions_angstrom": [[-1.04, -4.562, 5.5], [0.031, -0.472, 5.5], [3.233, -4.562, 5.5], [2.163, -8.653, 5.5], [2.108, -6.495, 5.672], [3.179, -2.404, 5.672], [6.382, -6.495, 5.672], [5.311, -10.585, 5.672], [0.04, -8.119, 6.098], [1.111, -4.029, 6.098], [4.313, -8.119, 6.098], [5.384, -4.029, 6.098], [-0.072, -5.905, 6.079], [0.999, -1.814, 6.079], [4.201, -5.905, 6.079], [3.131, -9.995, 6.079], [-0.992, -6.721, 7.49], [0.078, -2.63, 7.49], [3.281, -6.721, 7.49], [4.352, -2.63, 7.49], [-1.103, -4.514, 7.68], [-0.032, -0.424, 7.68], [3.17, -4.514, 7.68], [2.1, -8.605, 7.68], [1.102, -6.159, 8.067], [2.173, -2.068, 8.067], [5.376, -6.159, 8.067], [4.305, -10.249, 8.067], [-0.067, -8.035, 8.267], [1.004, -3.944, 8.267], [4.206, -8.035, 8.267], [5.277, -3.944, 8.267], [0.066, -4.767, 9.541], [1.136, -0.676, 9.541], [4.339, -4.767, 9.541], [3.268, -8.857, 9.541], [-1.104, -6.646, 9.714], [-0.034, -2.555, 9.714], [3.169, -6.646, 9.714], [4.24, -2.555, 9.714], [2.176, -4.201, 10.137], [1.104, -8.291, 10.153], [6.448, -4.191, 10.122], [5.374, -8.292, 10.118], [1.009, -6.088, 10.312], [2.083, -1.994, 10.314], [5.268, -6.08, 10.276], [4.203, -10.169, 10.297], [0.066, -6.906, 11.619], [1.142, -2.811, 11.605], [4.335, -6.897, 11.578], [3.262, -10.981, 11.595], [-0.013, -4.697, 11.77], [1.055, -0.606, 11.786], [4.254, -4.691, 11.76], [3.168, -8.783, 11.775], [2.159, -6.34, 12.223], [3.236, -2.238, 12.242], [6.454, -6.322, 12.09], [5.373, -10.427, 12.166], [2.063, -4.131, 12.359], [0.992, -8.223, 12.403], [6.338, -4.111, 12.33], [5.268, -8.226, 12.301], [1.173, -4.945, 13.748], [0.071, -9.076, 13.743], [5.461, -4.938, 13.695], [4.363, -9.041, 13.669], [-0.033, -6.832, 13.882], [1.046, -2.776, 13.871], [4.3, -6.846, 13.793], [3.204, -10.89, 13.839], [-1.047, -4.368, 14.06], [0.033, -0.311, 14.131], [3.341, -4.442, 14.059], [2.207, -8.436, 14.215], [2.117, -6.235, 14.491], [3.177, -2.243, 14.544], [6.421, -6.304, 14.114], [5.337, -10.356, 14.333], [0.965, -6.96, 16.413], [-0.067, -4.525, 16.309], [4.594, -8.982, 16.047], [3.549, -6.552, 16.298], [2.511, -4.052, 16.279], [1.571, -1.528, 16.213], [-1.71, -7.293, 16.326], [6.278, -6.229, 16.196], [5.161, -3.808, 16.225], [2.011, -9.515, 16.44], [0.121, -8.409, 18.572], [-0.976, -5.944, 18.527], [3.883, -10.47, 18.541], [2.838, -8.003, 18.573], [1.74, -5.552, 18.575], [0.675, -3.062, 18.514], [-0.387, -0.641, 18.521], [5.474, -7.603, 18.498], [4.421, -5.128, 18.512], [3.341, -2.688, 18.549], [0.935, -6.978, 20.784], [-0.132, -4.524, 20.784], [4.673, -9.023, 20.784], [3.606, -6.569, 20.784], [2.539, -4.115, 20.784], [1.472, -1.66, 20.784], [-1.736, -7.387, 20.784], [6.277, -6.16, 20.784], [5.21, -3.706, 20.784], [2.002, -9.432, 20.784], [0.133, -8.41, 23.007], [-0.934, -5.955, 23.007], [3.871, -10.455, 23.007], [2.804, -8.001, 23.007], [1.737, -5.546, 23.007], [0.67, -3.092, 23.007], [-0.397, -0.638, 23.007], [5.475, -7.592, 23.007], [4.408, -5.137, 23.007], [3.341, -2.683, 23.007]]}, "structure_relaxed_by_DFT": {"cell_angstrom": [[-2.141, -8.181, 0.0], [7.476, -4.091, 0.0], [0.0, 0.0, 28.507]], "elements": ["B", "B", "B", "B", "V", "V", "V", "V", "V", "V", "V", "V", "B", "B", "B", "B", "B", "B", "B", "B", "V", "V", "V", "V", "V", "V", "V", "V", "B", "B", "B", "B", "B", "B", "B", "B", "V", "V", "V", "V", "V", "V", "V", "V", "B", "B", "B", "B", "B", "B", "B", "B", "V", "V", "V", "V", "V", "V", "V", "V", "B", "B", "B", "B", "B", "B", "B", "B", "V", "V", "V", "V", "V", "V", "V", "V", "B", "B", "B", "B", "Mo", "Mo", "Mo", "Mo", "Mo", "Mo", "Mo", "Mo", "Mo", "Mo", "Mo", "Mo", "Mo", "Mo", "Mo", "Mo", "Mo", "Mo", "Mo", "Mo", "Mo", "Mo", "Mo", "Mo", "Mo", "Mo", "Mo", "Mo", "Mo", "Mo", "Mo", "Mo", "Mo", "Mo", "Mo", "Mo", "Mo", "Mo", "Mo", "Mo"], "positions_angstrom": [[-1.04, -4.562, 5.5], [0.031, -0.472, 5.5], [3.233, -4.562, 5.5], [2.163, -8.653, 5.5], [2.108, -6.495, 5.672], [3.179, -2.404, 5.672], [6.382, -6.495, 5.672], [5.311, -10.585, 5.672], [0.04, -8.119, 6.098], [1.111, -4.029, 6.098], [4.313, -8.119, 6.098], [5.384, -4.029, 6.098], [-0.072, -5.905, 6.079], [0.999, -1.814, 6.079], [4.201, -5.905, 6.079], [3.131, -9.995, 6.079], [-0.992, -6.721, 7.49], [0.078, -2.63, 7.49], [3.281, -6.721, 7.49], [4.352, -2.63, 7.49], [-1.103, -4.514, 7.68], [-0.032, -0.424, 7.68], [3.17, -4.514, 7.68], [2.1, -8.605, 7.68], [1.102, -6.159, 8.067], [2.173, -2.068, 8.067], [5.376, -6.159, 8.067], [4.305, -10.249, 8.067], [-0.067, -8.035, 8.267], [1.004, -3.944, 8.267], [4.206, -8.035, 8.267], [5.277, -3.944, 8.267], [0.066, -4.767, 9.541], [1.136, -0.676, 9.541], [4.339, -4.767, 9.541], [3.268, -8.857, 9.541], [-1.104, -6.646, 9.714], [-0.034, -2.555, 9.714], [3.169, -6.646, 9.714], [4.24, -2.555, 9.714], [2.178, -4.195, 10.131], [1.105, -8.285, 10.146], [6.451, -4.188, 10.116], [5.377, -8.288, 10.11], [1.007, -6.084, 10.308], [2.082, -1.989, 10.312], [5.264, -6.077, 10.274], [4.2, -10.163, 10.298], [0.069, -6.9, 11.613], [1.147, -2.808, 11.603], [4.337, -6.891, 11.572], [3.266, -10.98, 11.589], [-0.01, -4.694, 11.761], [1.053, -0.604, 11.783], [4.256, -4.688, 11.761], [3.165, -8.776, 11.774], [2.165, -6.333, 12.204], [3.241, -2.228, 12.218], [6.463, -6.317, 12.078], [5.378, -10.421, 12.152], [2.066, -4.123, 12.348], [0.988, -8.212, 12.386], [6.344, -4.103, 12.313], [5.268, -8.216, 12.281], [1.173, -4.926, 13.786], [0.08, -9.063, 13.75], [5.465, -4.928, 13.723], [4.374, -9.029, 13.66], [-0.016, -6.818, 13.864], [1.059, -2.761, 13.86], [4.316, -6.849, 13.788], [3.214, -10.886, 13.834], [-1.024, -4.364, 14.032], [0.047, -0.298, 14.119], [3.36, -4.432, 14.04], [2.236, -8.433, 14.177], [2.14, -6.24, 14.473], [3.188, -2.242, 14.52], [6.441, -6.309, 14.096], [5.35, -10.349, 14.32], [0.976, -7.014, 16.355], [-0.063, -4.588, 16.252], [4.602, -8.974, 16.029], [3.564, -6.559, 16.265], [2.499, -4.054, 16.253], [1.556, -1.55, 16.209], [-1.69, -7.32, 16.305], [6.298, -6.257, 16.161], [5.184, -3.842, 16.178], [2.024, -9.531, 16.406], [0.139, -8.431, 18.541], [-0.952, -5.968, 18.495], [3.9, -10.488, 18.496], [2.853, -8.02, 18.532], [1.748, -5.57, 18.534], [0.685, -3.087, 18.472], [-0.378, -0.66, 18.483], [5.493, -7.62, 18.459], [4.426, -5.164, 18.474], [3.362, -2.713, 18.527], [0.951, -7.002, 20.735], [-0.116, -4.547, 20.735], [4.689, -9.047, 20.735], [3.622, -6.593, 20.735], [2.556, -4.138, 20.735], [1.489, -1.684, 20.735], [-1.72, -7.411, 20.735], [6.294, -6.184, 20.735], [5.227, -3.729, 20.735], [2.018, -9.456, 20.735], [0.149, -8.433, 22.958], [-0.918, -5.979, 22.958], [3.887, -10.479, 22.958], [2.82, -8.024, 22.958], [1.753, -5.57, 22.958], [0.686, -3.116, 22.958], [-0.38, -0.661, 22.958], [5.491, -7.615, 22.958], [4.424, -5.161, 22.958], [3.358, -2.707, 22.958]]}, "run_times": ["search of a film's placings with PET-MAD (120 atoms): 70 s on 16 vCPUs (AMD EPYC).", "r²SCAN+rVV10 relaxation of a slab, 5 runs (40 to 120 atoms): 33 to 262 s each on 16 vCPUs (AMD EPYC, Intel Xeon)."]}